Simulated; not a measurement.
{"formula": "La3Co7B2", "space_group": "C2/m", "property": "plasma frequency and Fermi velocity", "method": {"name": "r²SCAN", "program": "The DFT code and BoltzTraP2 26.3.1", "known_error": "In our tests on 28 metals, its plasma frequencies missed the measured ones by 13% in the median and were mostly too high, most of all in the magnets Fe and FeSn, at 1.7 and 2.6 times the measured."}, "notes": ["BoltzTraP2 interpolated the bands from 865 irreducible k-points. The sums over the Fermi surface are at 300 K, without spin–orbit coupling. The plasma frequency is Drude's, unscreened. All electrons are taken to have one mean free path λ, which isn't calculated. Correlations that make electrons heavier are left out.", "These are the figures of the magnetic order that is given, and can change much with that order.", "The remaining notes are on the crystal's structure and ground state.", "r²SCAN puts the magnetic metals Cr, Fe and Co too low in energy beside many of their compounds, so one that has been made can seem unstable, most of all where that element is among its competing phases.", "r²SCAN can give a metal moments that are too large, or that the real one lacks, and can choose the wrong order."], "values": {"plasma_frequency_eV": 2.44, "rms_fermi_velocity_1e5_m_per_s": 2.41, "resistivity_times_mean_free_path_1e-16_ohm_m2": 21.7, "lowest_plasma_frequency_eV": 2.21, "highest_plasma_frequency_eV": 2.79, "resistivity_times_mean_free_path_along_best_axis_1e-16_ohm_m2": 18.2, "resistivity_times_mean_free_path_along_worst_axis_1e-16_ohm_m2": 24.0, "spin_polarisation_of_current_percent": 10}, "structure": {"cell": {"a": 9.286, "b": 5.143, "c": 7.898, "beta": 115.72}, "sites": [["La", "2a", 0, 0, 0], ["La", "4i", 0.1412, 0, 0.4364], ["Co", "2d", 0, 0.5, 0.5], ["Co", "4i", 0.4375, 0, 0.8089], ["Co", "8j", 0.1771, 0.2591, 0.8007], ["B", "4i", 0.3299, 0, 0.9897]], "relaxed_in": "r²SCAN", "starting_structure": "a guess, made by putting other elements into a known structure and scaling its cell"}, "ground_state": {"method": "r²SCAN", "program": "dft", "energy_above_hull_meV_per_atom": 119, "magnetic_order": "ferrimagnetic"}, "notes_on_the_results": {"notes": ["The plasma frequency is 2.79 eV at 2° from [101], 2.29 along b and 2.21 at 9° from [10−1], with a root mean square of 2.44.", "The resistivity times λ is 18.2 × 10⁻¹⁶ Ω m² at 3° from [101], 23.9 along b and 24.0 at 7° from [10−1], with a harmonic mean of 21.7.", "The mean plasma frequency is 1.81 eV for the majority spin and 1.64 eV for the minority spin, which add in squares. In these sums the two spins have 0.21 and 0.35 states per eV and atom, with root-mean-square velocities of 2.91 and 2.04 × 10⁵ m/s. With one relaxation time, the current's spin polarisation is 10%, in favour of the majority spin.", "The remaining notes are on the crystal's structure and ground state.", "The crystal's relaxation began in space group R-3m with 12 atoms in the primitive cell, and didn't keep that symmetry."]}, "run_times": {"this_property": ["r²SCAN single point with band energies, 6 runs (12 atoms, 784 k-points, spin-polarised): from 40 s (bands at 320 k-points) to 2.3 min (bands at 371 k-points) on 16 vCPUs, summing to 8.0 min.", "BoltzTraP2, band interpolation and Boltzmann transport, 3 runs (12 atoms, 14 bands): from 4 s (128 irreducible k-points) to 10 s (865 irreducible k-points) on 4 vCPUs (AMD EPYC), summing to 19 s.", "Together these used 2.2 vCPU-hours."]}}